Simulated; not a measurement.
{"formula": "Rb3GeCl7", "space_group": "P4/mbm", "property": "band gap", "method": {"name": "HSE06, without phonons or spin–orbit coupling, but for the values that name the coupling", "program": "dft", "known_error": "In our tests on 31 oxides and halides of Zn, Cd, Ga, In, Ge, Sn or Sb, HSE06's gap was nearly always narrower than the measured one, by 0.55 eV on average."}, "values": {"band_gap_eV": 3.49, "gap_type": "indirect, but nearly direct", "valence_top_at": "M", "conduction_bottom_at": "Γ", "least_direct_gap_eV": 3.5, "least_direct_gap_at": "Γ", "band_gap_with_spin_orbit_eV": 3.47}, "structure": {"cell": {"a": 9.59, "c": 6.857}, "sites": [["Rb", "2a", 0, 0, 0], ["Rb", "4h", 0.1768, 0.6768, 0.5], ["Ge", "2d", 0, 0.5, 0], ["Cl", "2b", 0, 0, 0.5], ["Cl", "4g", 0.1676, 0.6676, 0], ["Cl", "8k", 0.3809, 0.8809, 0.2406]], "relaxed_in": "r²SCAN+rVV10", "starting_structure": "a calculated one from the Open Quantum Materials Database"}, "ground_state": {"method": "r²SCAN+rVV10", "program": "dft", "energy_above_hull_meV_per_atom": 46, "band_gap_eV": 2.58, "magnetic_order": "none"}, "notes_on_the_results": {"notes": ["The gap with spin–orbit coupling is HSE06's, less the 0.02 eV that the coupling takes from the gap in r²SCAN on this structure."]}, "run_times": {"this_property": ["HSE06 single point (22 atoms, 16 k-points): 15 s on 32 vCPUs (Intel Xeon).", "r²SCAN single point, 2 runs (22 atoms): 16 s (16 k-points) and 35 s (72 k-points) on 4 vCPUs (Intel Xeon).", "r²SCAN single point with band energies (22 atoms, 16 k-points, bands at 37 k-points): 18 s on 16 vCPUs (Intel Xeon).", "r²SCAN single point with band energies (22 atoms, 16 k-points, bands at 13 k-points): 30 s on 4 vCPUs (Intel Xeon).", "r²SCAN+SOC single point with band energies (22 atoms, 16 k-points, with a search for the band edges over many further k-points): 23 s on 16 vCPUs (Intel Xeon).", "Together these used 24 vCPU-minutes.", "Of these, the runs added for a study of the band edges with spin–orbit coupling (methods run: r²SCAN, r²SCAN+SOC) used 16 vCPU-minutes.", "A calculation may also rest on runs that weren't added for it."]}}